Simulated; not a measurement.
{"formula": "YNbO4", "space_group": "I4_1/a", "property": "point defect", "of": {"defect": "Nb vacancy"}, "method": {"name": "HSE06 supercell at one k-point, with the atoms held where r²SCAN left them after a search in PBEsol, and corrected for its size", "program": "VASP 6.6.1, with our DFT code for the band gap and the permittivities, and pydefect 0.10.1 for the correction", "known_error": "This sort of defect wasn't checked systematically, but donors' levels deeper than 0.1 eV were 0.3 eV from measured ones on average, and anion vacancies' 0.5 eV."}, "notes": ["Charges from +3 to −5 were calculated, in a supercell of 60 atoms whose images lie 9.9 Å apart. There, at one mean-value k-point, away from Γ, VASP relaxed 57 defect structures with PBEsol, and then, with r²SCAN, the best at each charge that the defect held. A relaxation stops, often at its first step in the second functional, once it is predicted to gain under 4 meV more in the first or 8 meV in the second, and that gain is counted. One that runs out of steps may have up to 50 meV left. The size correction (after Kumagai and Oba) uses a static permittivity of 14 to 21 by axis.", "Each charge's spin was chosen at a k-point that splits degenerate levels, and in PBEsol unless another came close there, so a higher one may be the true one. Only the nearest neighbours are listed, so longer bonds may be left out.", "The remaining notes are on the crystal's structure and ground state.", "A measured crystal that otherwise matches it is reported with a distortion to a lower symmetry, which the calculated one lacks.", "In a wide-gap oxide of Ti, V, Nb, Ta, Mo or W, the gap in r²SCAN is typically 0 to 15% below the measured edge of absorption, by our tests."], "caution": "Some of these results are doubtful; see the notes after them.", "structure": {"origin_choice": 2, "cell": {"a": 5.198, "c": 10.983}, "sites": [["Y", "4a", 0, 0.25, 0.125], ["Nb", "4b", 0, 0.25, 0.625], ["O", "16f", 0.1774, 0, 0.2853]], "relaxed_in": "r²SCAN", "starting_structure": "a calculated one from the Materials Project"}, "values": {"host_band_gap_eV": 5.46, "stable_charges": null, "transition_levels": [{"charges": "+2/+1", "above_valence_band_eV": 1.28, "below_conduction_band_eV": 4.18}, {"charges": "+1/0", "above_valence_band_eV": 2.05, "below_conduction_band_eV": 3.4}, {"charges": "0/-1", "above_valence_band_eV": 2.2, "below_conduction_band_eV": 3.26}, {"charges": "-1/-2", "above_valence_band_eV": 2.24, "below_conduction_band_eV": 3.22}, {"charges": "-2/-5", "above_valence_band_eV": null, "below_conduction_band_eV": null}]}, "ground_state": {"method": "r²SCAN", "program": "our DFT code", "energy_above_hull_meV_per_atom": 0, "magnetic_order": "none"}, "notes_on_the_results": {"notes": ["VASP then ran HSE06 on ten of the defect's structures and on the perfect cell, with the atoms held. Those are the states that were stable in r²SCAN or might become so, and the hybrid hasn't tested any other charge. The valence-band top is the perfect cell's highest level, moved by r²SCAN's step from its k-point to the true top, and the gap of 5.5 eV is HSE06's by our DFT code.", "The study in r²SCAN has these doubts. The closed shell at a charge of −3 came out unstable beside a stable open one, from whose structure it wasn't started. So a lower form or spin of it may have been missed, and its energy and levels aren't settled. That charge may be the lowest in mid-gap, so the energy there isn't settled. With the Fermi level at the conduction-band bottom, Y on Nb's site and a distant vacancy of Y together may cost less, so there this vacancy may turn into such a pair. The hybrid ran only on its structures, so a level beside a charge of −3 isn't settled here either.", "A hybrid can put a charge's structures and spins in another order than r²SCAN does, and tends to favour bonds between anions. So any other one that r²SCAN had relaxed was to be repeated too, if by r²SCAN's differences of energy it would come within 0.2 eV of being stable in HSE06, or within 0.8 eV where it has more such bonds than r²SCAN's choice. That added four runs, at a charge of +3, +2, +1 and −1. For the charge of +3, a state with one more such bond lies 0.43 eV below the first one that HSE06 ran, and takes its place. r²SCAN had put it 0.15 eV above its own choice. For the charge of +2, a state with one more such bond lies 0.12 eV below the first one that HSE06 ran, and takes its place. r²SCAN had put it 0.20 eV above its own choice.", "As the Fermi level rises through the gap, the defect's charge seems to go from +2 to +1, then 0, then −1, then −2, then −5. (+2/+1) lies 1.28 eV above the valence-band top and 4.18 eV below the conduction-band bottom. (+1/0) lies 2.05 eV above the valence-band top and 3.40 eV below the conduction-band bottom. (0/−1) lies 2.20 eV above the valence-band top and 3.26 eV below the conduction-band bottom. (−1/−2) lies 2.24 eV above the valence-band top and 3.22 eV below the conduction-band bottom. (−2/−5) isn't settled, and came out 2.64 eV above the valence-band top and 2.81 eV below the conduction-band bottom. It takes more than one electron at once (negative U), and there the charge −3 lies 0.25 eV higher and −4 lies 0.50 eV higher.", "At a charge of −5, its 4 nearest O (at first 1.87 Å away) move about 0.3 Å outwards. At a charge of −2, with one unpaired electron and 94% of the atoms' spin on two O, one O atom nearby moves 1.3 Å, and then has 1 O at 1.33 Å, while one other O atom moves 0.7 Å. At a charge of −1, with two unpaired electrons and 90% of the atoms' spin on two O, one O atom nearby moves 1.8 Å, into the empty site, and then has 1 O at 1.23 Å. At a charge of 0, with one unpaired electron and 77% of the atoms' spin on two O, one O atom nearby moves 2.1 Å, into the empty site, and then has 2 O at 1.33 to 1.39 Å. At a charge of +1, with two unpaired electrons and 94% of the atoms' spin on four O, one O atom nearby moves 1.2 Å, and then has 1 O at 1.32 Å, while 3 other O atoms move 0.7 to 1.2 Å, and 4 atoms have between them formed 2 O–O bonds of 1.32 Å. At a charge of +2, with one unpaired electron and 76% of the atoms' spin on two O, one O atom nearby moves 2.2 Å, into the empty site, and then has 2 O at 1.33 to 1.38 Å, and 5 atoms have between them formed 3 O–O bonds of 1.33 to 1.50 Å.", "At a charge of +3, HSE06 leaves a force of 1.7 eV/Å, net of any in the perfect cell, on an atom of a localised state that misses being stable by 0.05 eV, so that state might gain up to some tenths of an eV by relaxing.", "At a charge of −3 or above, the vacancy's holes can bond the anions around it in many ways. So further starting structures brought those anions together, or moved one towards the empty site. The most promising new structures, if any, were also relaxed in r²SCAN, and count where it finds them clearly lower. A still lower one isn't ruled out. At a charge of −5 the correction for the cell's size is 2.9 eV. It takes the charge as a point, and hasn't been tested here at so high a charge, so what rests on that state is less sure than usual.", "The charges 0 and −1 are stable by 0.08 eV at most, which is within this method's error, so they may not all be stable. In such a compound of Nb, HSE06's gap may be too wide as well as too narrow, and the levels' depths err with it.", "Another form of this crystal is 3 meV per atom lower, so this one may be unstable to a distortion that this supercell can't hold."]}, "run_times": {"this_property": ["Our DFT code, r²SCAN single point (12 atoms, 75 k-points): 5 s on 4 vCPUs (AMD EPYC).", "Our DFT code, HSE06 single point with band energies (12 atoms, 32 k-points, bands at 3 k-points): 29 s on 16 vCPUs (AMD EPYC).", "Our DFT code, r²SCAN single point with band energies (12 atoms, 128 k-points, bands at 4 k-points): 8 s on 4 vCPUs (AMD EPYC).", "Our DFT code, r²SCAN DFPT Γ-point phonons, permittivity and Born charges with their ground state (12 atoms, 75 k-points, further k-points of its own for the field's response): 14 s on 16 vCPUs (AMD EPYC).", "pydefect, finite-size charge corrections, 83 runs: 2 to 4 s each on 4 vCPUs, summing to 3.5 min.", "Its runs, timed or not, include those on the perfect crystal, and the semilocal search for the defect's structures."]}}